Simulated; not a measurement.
{"formula": "LiTlMoO4", "space_group": "Cm", "property": "effective masses", "method": {"name": "r²SCAN without spin–orbit coupling or phonons, as the bare bands' conductivity masses, averaged over each edge's carriers at 300 K", "program": "The DFT code and BoltzTraP2 26.3.1", "known_error": "In our tests against HSE06 with spin–orbit coupling, r²SCAN's mean masses were 8% off for the electrons of 12 semiconductors and 13% off for the holes of nine, which were mostly too light."}, "notes": ["A carrier's mass is the harmonic mean over directions.", "The distance to the next band is the least at one k-point, among the states within 0.1 eV of the edge.", "Spin–orbit coupling on its heavy atoms can change the masses markedly.", "Coordinates of k are in the reciprocal axes of the conventional cell.", "The remaining notes are on the crystal's structure and ground state.", "In a wide-gap oxide of Ti, V, Nb, Ta, Mo or W, the gap in r²SCAN is typically 0 to 15% below the measured edge of absorption, by our tests.", "With spin–orbit coupling a gap in r²SCAN is usually too narrow, so it needn't be nearer the real one than the gap without."], "structure": {"cell": {"a": 9.497, "b": 5.845, "c": 5.339, "beta": 122.35}, "sites": [["Li", "2a", 0, 0, 0], ["Tl", "2a", 0.2541, 0, 0.7334], ["Mo", "2a", 0.7519, 0, 0.2561], ["O", "2a", 0.7868, 0, 0.9636], ["O", "2a", 0.9468, 0, 0.5992], ["O", "4b", 0.138, 0.2522, 0.2313]], "relaxed_in": "r²SCAN", "starting_structure": "a calculated one from the Open Quantum Materials Database"}, "values": {"electron_mass_mₑ": 1.7, "electron_masses_by_direction_mₑ": {"at 13° from the normal to the bc plane": 1.6, "along b": 1.8, "at 13° from c": 1.8}, "electron_density_of_states_mass_mₑ": 1.6, "effective_density_of_conduction_states_at_300_K_per_cm3": 5.2e+19, "conduction_bottom_at": "zone-boundary point k = (1, 0, −0.5)", "distance_to_the_next_conduction_band_eV": 0.15, "hole_mass_mₑ": 2.1, "hole_masses_by_direction_mₑ": {"along b": 1.4, "at 8° from the normal to the ab plane": 1.8, "at 8° from a": 5.7}, "hole_density_of_states_mass_mₑ": 4.8, "effective_density_of_valence_states_at_300_K_per_cm3": 2.6e+20, "valence_top_at": "near k = (0, 0.67, 0)", "distance_to_the_next_valence_band_eV": 0.59}, "ground_state": {"method": "r²SCAN", "program": "dft", "energy_above_hull_meV_per_atom": 1, "magnetic_order": "none"}, "notes_on_the_results": {"notes": ["The remaining notes are on the crystal's structure and ground state.", "The crystal's relaxation began in space group Cc with 14 atoms in the primitive cell, and ended within 0.03 Å of the higher symmetry of space group Cm."]}, "run_times": {"this_property": ["r²SCAN single point with band energies (7 atoms, 72 k-points, bands at 129 k-points): 16 s on 4 vCPUs (Intel Xeon).", "r²SCAN single point with band energies, 4 runs (7 atoms, 72 k-points): from 5 s (bands at 297 k-points) to 16 s (bands at 320 k-points) on 16 vCPUs, summing to 40 s.", "BoltzTraP2, band interpolation and Boltzmann transport (7 atoms, 3 bands, 648 irreducible k-points): 16 s on 4 vCPUs (AMD EPYC).", "Together these used 13 vCPU-minutes."]}}